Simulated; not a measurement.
{"formula": "Ba6Fe8S15", "space_group": "I4/m", "property": "surface energy and band edges", "of": {"face": "(1 0 0)", "termination": "half a plane of Ba, with 2 S at 0.29 Å beneath it as cut"}, "method": {"name": "r²SCAN on a slab, with HSE06 for the band edges that are marked so", "program": "dft", "known_error": "Magnets with a gap are untested, and on ten faces of other crystals ionisation energies were on average 0.8 eV too low in r²SCAN and 0.4 eV off in HSE06, and up to 1.7 and 1.1 too low."}, "notes": ["Those differ slightly, which adds to the error of any difference between the runs, and can by itself fail a check.", "The slab was started in the crystal's magnetic order, and no other was tried at the face.", "The moments are sizes, for each element's outermost atoms, however deep those lie. Each is within a sphere whose radius is about 0.4 of its atom's shortest bond, so a change in that bond at the face changes the value by that alone.", "The cut leaves half of one plane on each side, and a face that ends in a whole plane can have very different values.", "The cut breaks 13.6 Ba–S (3.10 to 3.53 Å) and 3.4 Fe–S (2.26 Å) bonds per nm², for the two new faces together.", "The slab's atoms weren't shaken in DFT, so any distortion that orders the orbitals at the face may have been missed. In our tests with a U on six faces whose ions have a choice of orbitals, shaking lowered two surface energies, by 12 and 23%.", "The slab is bare and stoichiometric. A learned potential (PET-OMat) chose its cut and starting positions, from which r²SCAN relaxed it, with its middle held. A reconstruction may have been missed.", "The remaining notes are on the crystal's structure and ground state.", "r²SCAN's large moments can open a gap in a chalcogenide or pnictide of Fe, Co or Ni that is really a metal, as FeSe is, though a real gap may also be over twice as wide.", "r²SCAN can choose the wrong magnetic order, or give one to a crystal that really has none."], "caution": "Some of these results are doubtful; see the notes after them.", "values": {"surface_energy_J_per_m2": 0.67, "ionisation_energy_eV": 4.22, "electron_affinity_eV": 3.86, "ionisation_energy_hse06_eV": 4.64, "electron_affinity_hse06_eV": 3.47, "gap_at_face_eV": 0.36, "tensile_surface_stress_averaged_over_directions_N_per_m": -0.2, "outer_atoms_move_out_from_slab_middle_A": {"Ba": -0.25}, "moment_within_spheres_of_topmost_atoms_μB": {"Fe": 3.1}, "their_moment_within_spheres_in_the_crystal_μB": {"Fe": 3.31}}, "structure": {"cell": {"a": 11.55, "c": 10.15}, "sites": [["Ba", "4e", 0, 0, 0.3044], ["Ba", "8h", 0.1266, 0.2516, 0], ["Fe", "16i", 0.0636, 0.3452, 0.3703], ["S", "2a", 0, 0, 0], ["S", "4c", 0, 0.5, 0], ["S", "8h", 0.3065, 0.6105, 0], ["S", "16i", 0.078, 0.7233, 0.2304]], "relaxed_in": "r²SCAN", "starting_structure": "a measured one from the Crystallography Open Database", "slab": {"atoms": 116, "thickness_A": 23.1, "surface_cell": {"a": 10.15, "b": 11.55, "gamma": 90.0}}}, "ground_state": {"method": "r²SCAN", "program": "dft", "energy_above_hull_meV_per_atom": 14, "magnetic_order": "antiferromagnetic"}, "notes_on_the_results": {"notes": ["In HSE06 the crystal and the slab may have their open shells in different states, so its band edges are less sure.", "The surface stress isn't converged with thickness: a thinner slab gives -0.5 N/m.", "Another cut of this face gives 0.46 J/m²."]}, "run_times": {"this_property": ["The learned potential PET-OMat, first guess at the structure, which DFT may not use (58 atoms): 12 s on 4 vCPUs (AMD EPYC).", "The learned potential PET-OMat, screening and relaxations of candidate slabs, 6 runs: from 7 s (at most 96 atoms) to 14 min (at most 200 atoms, 11 faces) on 16 vCPUs (AMD EPYC), summing to 23 min.", "r²SCAN relaxation in a fixed cell, 8 runs (spin-polarised, cell with vacuum): from 2.4 min (58 atoms, 6 k-points, 6 steps) to 17 min (116 atoms, 6 k-points, 6 steps) on 16 vCPUs, summing to 51 min.", "r²SCAN relaxation in a fixed cell, 5 runs (spin-polarised, cell with vacuum): from 6.2 min (174 atoms, 6 k-points, 4 steps) to 18 min (174 atoms, 12 k-points, 6 steps) on 32 vCPUs, summing to 48 min.", "r²SCAN single point, 23 runs (spin-polarised): from 29 s (58 atoms, 3×3×3 k-mesh) to 13 min (174 atoms, 6 k-points, cell with vacuum) on 16 vCPUs (AMD EPYC), summing to 94 min.", "r²SCAN single point, 4 runs (spin-polarised, cell with vacuum): from 7.8 min (116 atoms, 20 k-points) to 24 min (174 atoms, 20 k-points) on 32 vCPUs, summing to 62 min.", "r²SCAN single point with band energies, 7 runs (spin-polarised): from 21 s (58 atoms, 8 k-points, bands at 1 k-point) to 28 min (174 atoms, 6 k-points, bands at 12 k-points, cell with vacuum) on 16 vCPUs (AMD EPYC), summing to 1.7 h.", "r²SCAN single point with band energies (174 atoms, 20 k-points, bands at 14 k-points, spin-polarised, cell with vacuum): 26 min on 32 vCPUs (AMD EPYC).", "HSE06 single point with band energies, 2 runs (58 atoms, 4 k-points, bands at 3 k-points, spin-polarised): 32 min to 1.9 h each on 32 vCPUs (AMD EPYC).", "PBEsol+U single point (58 atoms, 2 k-points, spin-polarised): 2.1 min on 4 vCPUs (AMD EPYC).", "PBEsol+U search for the lowest filling of the orbitals (58 atoms, 2 k-points, spin-polarised, light settings): 7.6 min on 16 vCPUs (AMD EPYC).", "PBEsol+U single point (58 atoms, 2 k-points, spin-polarised): 38 s on 4 vCPUs (AMD EPYC).", "HSE06 single point, 2 runs (58 atoms, 4 k-points, spin-polarised, cell with vacuum): 12 to 19 min each on 16 vCPUs (AMD EPYC).", "HSE06 single point, 2 runs (116 atoms, 2 k-points, spin-polarised, cell with vacuum): 16 to 17 min each on 32 vCPUs (Intel Xeon).", "HSE06 single point, out of memory, 2 runs (116 atoms, 4 k-points, spin-polarised, cell with vacuum): 25 to 34 s each on 16 vCPUs (AMD EPYC).", "Together these used 251 vCPU-hours.", "These runs were for 6 cuts of its faces together."]}}